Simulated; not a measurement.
{"material": "LuNiSn", "space_group": "Pnma (62)", "method": "Plane-wave PAW DFT in our DFT code, on a perfect, fully ordered crystal, which may really be disordered, or stable only at another pressure or temperature. The main method, r²SCAN, relaxed it at 0 K within its space group, and searched its primitive cell for a lower electronic or magnetic state. Its Fermi surface is in r²SCAN, PBEsol, LAK (the meta-GGA of Lebeda, Aschebrock and Kümmel), HSE06 and r²SCAN with spin–orbit coupling, all from that structure and any moments, with no further search. Spin–orbit coupling is left out unless it's named. The interpolated bands were cut into sheets at a row of energies, for a thermal mean at 295 K, and Chambers's formula was summed over the electrons' semiclassical orbits on them, without magnetic breakdown. Except in any section on phonons, the scattering isn't calculated. Every state is assumed to have either the same mean free path λ or the same relaxation time, whose size then cancels from the weak-field Hall coefficient. In r²SCAN, PBEsol, LAK, HSE06 and r²SCAN with spin–orbit coupling the sheets are the program's coarser ones, since the run with the usual ones failed. The Hall tensors for assumed scattering in r²SCAN, PBEsol, LAK, HSE06 and r²SCAN with spin–orbit coupling, at 295 K, and any bands' parts of them, come instead from further runs, in which our own code summed the weak-field limit of Chambers's formula over the sheets' triangles, with no orbits. Those sheets were cut at the usual accuracy, though in PBEsol, LAK and HSE06 without the program's optional refinement.", "definitions": "The Hall tensor R is that of E = (R B) × J, and is negative for electrons. Its mean is a third of its trace. The Hall density is 1/|eR|, from that mean, and counts the carriers only for a single round pocket. ρλ is the resistivity times an equal path, and its mean is that of the mean conductivity. The Hall mobility is the size of the mean R over the mean resistivity, so in an anisotropic metal it mixes directions. It's left out where the anisotropy is extreme, or puts it above the mobility for every choice of axes. The ballistic conductance is per area of the named plane. x lies along a, y in the plane of a and b, and z at right angles to both.", "tests": "Our tests, as shares of a Hall tensor's largest component (or of 0.5e-10 m³/C, if that is more), for assumed scattering: in the main method, finer meshes and sheets moved about 4,000 metals' tensors at 0 K by a median 0.3%, about one in 100 by over 10%, and the worst by 56%. Our own sum over the triangles stands in for the orbits where the usual sheets failed, where ρλ differs over tenfold between directions, or where the tensors at 0 and 295 K lie very far apart. In PBEsol, VASP with BoltzTraP2 repeated 131 cells of up to 8 atoms within a median 2.5% for equal paths and 5% for equal times, though a tenth were over about 20% off, and the worst 73%. The finer settings moved the mean transverse magnetoresistance at 100 T nm by a median 0.3% of itself and up to 20%, where it's over 0.001%. HSE06's k-mesh is twice as coarse as the others', and neither it nor the phonons' meshes were tested.", "lab_check": "Our Hall coefficients missed their lab check, which was fixed beforehand for equal paths. In 15 nonmagnetic compounds at room temperature, two of them silicides and none an aluminide, the main method's differed from the measured ones by a median 59%, with one sign wrong, and 5 of 14 elements' signs were wrong too. For equal times the compounds' differed by 57%, with no sign wrong. With the phonons' own scattering they differed by 39%, with no sign wrong, in the 14 that gave a value. Most of the measurements are of films or were read off figures, and three doubtful ones were left out. Other studies of three of our worst misses, which we looked for only afterwards, differ from those used by up to tenfold and lie nearer to ours, so these figures may overstate our errors up to twofold.", "series": ["Crystals in Pnma with 4 Ni, 4 Sn and 4 X in the primitive cell: Hall coefficients", "Crystals in Pnma with 4 Lu, 4 Ni and 4 X in the primitive cell: Hall coefficients"], "doubts": ["Some of these results are doubtful; see the notes after them."], "with_the_phonons'_scattering": "Its phonons weren't calculated, so its stability is unchecked too.", "Hall_coefficient_at_295_K_for_assumed_scattering_1e-10_m3_C": {"r²SCAN": {"equal_mean_free_paths": {"field along a": 4.76, "field along b": -0.196, "field along c": 1.9, "mean": 2.15}, "equal_relaxation_times": {"field along a": 6.78, "field along b": -0.168, "field along c": 3.11, "mean": 3.24}}, "PBEsol": {"equal_mean_free_paths": {"field along a": 4.8, "field along b": -0.19, "field along c": 1.73, "mean": 2.11}, "equal_relaxation_times": {"field along a": 6.79, "field along b": 0.02, "field along c": 2.91, "mean": 3.24}}, "LAK": {"equal_mean_free_paths": {"field along a": 4.83, "field along b": -0.034, "field along c": 1.92, "mean": 2.24}, "equal_relaxation_times": {"field along a": 6.61, "field along b": -0.048, "field along c": 2.93, "mean": 3.17}}, "HSE06": {"equal_mean_free_paths": {"field along a": 5.05, "field along b": -0.441, "field along c": 1.3, "mean": 1.97}, "equal_relaxation_times": {"field along a": 6.95, "field along b": -0.07, "field along c": 2.57, "mean": 3.15}}, "r²SCAN with spin–orbit coupling": {"equal_mean_free_paths": {"field along a": 4.83, "field along b": 0.005, "field along c": 1.63, "mean": 2.15}, "equal_relaxation_times": {"field along a": 6.83, "field along b": 0.185, "field along c": 3.01, "mean": 3.34}}}, "its_mean_for_equal_paths": {"sign": "All 5 methods with a value have it positive, though they share that assumption.", "range_across_methods_1e-10_m3_C": 0.27, "as_percent_of_their_mean_size": 13.0}, "from_that_mean": {"r²SCAN": {"sign": "as of holes", "Hall_density_1e22_per_cm3": 2.9, "Hall_density_per_atom": 0.556, "Hall_mobility_for_each_nm_of_path_cm2_V_s": 1.26}, "PBEsol": {"sign": "as of holes", "Hall_density_1e22_per_cm3": 2.95, "Hall_density_per_atom": 0.567, "Hall_mobility_for_each_nm_of_path_cm2_V_s": 1.24}, "LAK": {"sign": "as of holes", "Hall_density_1e22_per_cm3": 2.79, "Hall_density_per_atom": 0.535, "Hall_mobility_for_each_nm_of_path_cm2_V_s": 1.31}, "HSE06": {"sign": "as of holes", "Hall_density_1e22_per_cm3": 3.17, "Hall_density_per_atom": 0.608, "Hall_mobility_for_each_nm_of_path_cm2_V_s": 1.15}, "r²SCAN with spin–orbit coupling": {"sign": "as of holes", "Hall_density_1e22_per_cm3": 2.9, "Hall_density_per_atom": 0.556, "Hall_mobility_for_each_nm_of_path_cm2_V_s": 1.25}}, "by_band_in_r²SCAN_for_equal_paths": {"about": "The bands near the Fermi level, upwards in energy, but for those with next to no part. Two that a screw axis sticks together on a face of the zone count as one.", "bands": [{"percent_of_the_conductivity": 10.9, "part_of_the_mean_Hall_coefficient_1e-10_m3_C": 1.67}, {"percent_of_the_conductivity": 46.1, "part_of_the_mean_Hall_coefficient_1e-10_m3_C": 1.49}, {"percent_of_the_conductivity": 42.9, "part_of_the_mean_Hall_coefficient_1e-10_m3_C": -1.01}]}, "magnetoresistance": {"about": "The rise of the resistivity in a field, in % and to no finer than 0.001, for equal paths. It depends only on the field times the path. A mean is over fields and currents along x, y and z. These values have no lab check.", "transverse_mean": {"r²SCAN": {"100 T nm": 2.3, "1000 T nm": 45.0}, "PBEsol": {"100 T nm": 2.3, "1000 T nm": 46.0}, "LAK": {"100 T nm": 2.3, "1000 T nm": 44.0}, "HSE06": {"100 T nm": 2.2, "1000 T nm": 43.0}, "r²SCAN with spin–orbit coupling": {"100 T nm": 3.1, "1000 T nm": 60.0}}, "longitudinal_mean": {"r²SCAN": {"100 T nm": 1.4, "1000 T nm": 25.0}, "PBEsol": {"100 T nm": 1.4, "1000 T nm": 26.0}, "LAK": {"100 T nm": 1.4, "1000 T nm": 25.0}, "HSE06": {"100 T nm": 1.3, "1000 T nm": 25.0}, "r²SCAN with spin–orbit coupling": {"100 T nm": 1.3, "1000 T nm": 21.0}}, "in_r²SCAN_at_100_T_nm": {"field along x": {"current along x": 1.6, "current along y": 0.51, "current along z": 4.0}, "field along y": {"current along x": 1.6, "current along y": 0.29, "current along z": 2.4}, "field along z": {"current along x": 4.0, "current along y": 1.3, "current along z": 2.2}}}, "Fermi_surface": {"r²SCAN": {"rho_lambda_1e-16_ohm_m2": {"along a": 19.5, "along b": 12.1, "along c": 24.0, "mean": 17.1}, "mean_speed_1e5_m_s": 5.22, "ballistic_conductance_1e15_S_m2": {"(001)": 0.345, "(100)": 0.41, "(010)": 0.545, "(110)": 0.505, "(101)": 0.387, "(011)": 0.51, "(111)": 0.482}}, "PBEsol": {"rho_lambda_1e-16_ohm_m2": {"along a": 19.1, "along b": 12.2, "along c": 24.1, "mean": 17.1}, "mean_speed_1e5_m_s": 4.83, "ballistic_conductance_1e15_S_m2": {"(001)": 0.344, "(100)": 0.415, "(010)": 0.542, "(110)": 0.504, "(101)": 0.39, "(011)": 0.508, "(111)": 0.481}}, "LAK": {"rho_lambda_1e-16_ohm_m2": {"along a": 19.5, "along b": 12.1, "along c": 24.1, "mean": 17.1}, "mean_speed_1e5_m_s": 5.35, "ballistic_conductance_1e15_S_m2": {"(001)": 0.344, "(100)": 0.411, "(010)": 0.546, "(110)": 0.505, "(101)": 0.387, "(011)": 0.511, "(111)": 0.481}}, "HSE06": {"rho_lambda_1e-16_ohm_m2": {"along a": 18.5, "along b": 12.6, "along c": 23.8, "mean": 17.1}, "mean_speed_1e5_m_s": 6.46, "ballistic_conductance_1e15_S_m2": {"(001)": 0.347, "(100)": 0.422, "(010)": 0.531, "(110)": 0.496, "(101)": 0.398, "(011)": 0.499, "(111)": 0.475}}, "r²SCAN with spin–orbit coupling": {"rho_lambda_1e-16_ohm_m2": {"along a": 19.9, "along b": 12.1, "along c": 24.5, "mean": 17.3}, "mean_speed_1e5_m_s": 5.17, "ballistic_conductance_1e15_S_m2": {"(001)": 0.338, "(100)": 0.402, "(010)": 0.542, "(110)": 0.501, "(101)": 0.38, "(011)": 0.505, "(111)": 0.478}}}, "at_0_K": {"Hall_coefficient_1e-10_m3_C": {"r²SCAN": {"equal_mean_free_paths": {"field along a": 4.75, "field along b": -0.377, "field along c": 1.39, "mean": 1.92}, "equal_relaxation_times": {"field along a": 6.61, "field along b": -0.497, "field along c": 3.05, "mean": 3.06}}}, "largest_change_of_a_component_with_finer_meshes_and_sheets_in_r²SCAN": {"equal_mean_free_paths": {"1e-10_m3_C": 0.009, "percent_of_the_largest_component": 0.2}, "equal_relaxation_times": {"1e-10_m3_C": 0.006, "percent_of_the_largest_component": 0.1}}}, "copper_calculated_likewise": {"Hall_coefficient_at_295_K_1e-10_m3_C": {"with_the_phonons'_scattering": {"r²SCAN": -0.399, "PBEsol": -0.389, "RPBE": -0.477}, "equal_mean_free_paths": {"r²SCAN": -0.357, "PBEsol": -0.358, "LAK": -0.35, "HSE06": -0.375}, "equal_relaxation_times": {"r²SCAN": -0.452, "PBEsol": -0.453, "LAK": -0.444, "HSE06": -0.472}}, "transverse_magnetoresistance_at_100_T_nm_percent": {"r²SCAN": 0.027, "PBEsol": 0.027, "LAK": 0.027, "HSE06": 0.028}}, "structure_in_r²SCAN": {"conventional_cell": {"lengths_A": [6.9293, 4.3904, 7.5704], "angles_deg": [90.0, 90.0, 90.0]}, "primitive_vectors_A": [[6.9293, 0.0, 0.0], [0.0, 4.3904, 0.0], [0.0, 0.0, 7.5704]], "fractional_sites": [["Lu", 0.0125, 0.25, 0.2021], ["Lu", 0.4875, 0.75, 0.7021], ["Lu", 0.9875, 0.75, 0.7979], ["Lu", 0.5125, 0.25, 0.2979], ["Ni", 0.2966, 0.25, 0.9149], ["Ni", 0.2034, 0.75, 0.4149], ["Ni", 0.7034, 0.75, 0.0851], ["Ni", 0.7966, 0.25, 0.5851], ["Sn", 0.1906, 0.25, 0.5869], ["Sn", 0.3094, 0.75, 0.0869], ["Sn", 0.8094, 0.75, 0.4131], ["Sn", 0.6906, 0.25, 0.9131]]}, "notes_on_the_results": {"doubts": ["In HSE06 the program warned of a possible lower state, with a gap or unpaired spins, though true metals can get that warning too. None was searched for."]}, "run_times": ["r²SCAN relaxation of the crystal, with a search for lower electronic states, in our DFT code (12 atoms): 205 s on 32 vCPUs (AMD EPYC).", "r²SCAN Fermi sheets at 295 K, with their orbits in a magnetic field, in our DFT code, in which at least one calculation stopped for want of memory: 254 s on 16 vCPUs (AMD EPYC).", "r²SCAN Fermi sheets at 295 K, with their orbits in a magnetic field, in our DFT code (12 atoms): 148 s on 16 vCPUs (Intel Xeon).", "r²SCAN Fermi sheets at 0 K, with their orbits in a magnetic field, in our DFT code, 2 runs (12 atoms): 58 to 180 s each on 16 vCPUs (AMD EPYC, Intel Xeon).", "PBEsol Fermi sheets at 295 K, with their orbits in a magnetic field, in our DFT code, in which at least one calculation stopped for want of memory: 141 s on 16 vCPUs (AMD EPYC).", "PBEsol Fermi sheets at 295 K, with their orbits in a magnetic field, in our DFT code (12 atoms): 51 s on 16 vCPUs (AMD EPYC).", "LAK Fermi sheets at 295 K, with their orbits in a magnetic field, in our DFT code, in which at least one calculation stopped for want of memory: 338 s on 16 vCPUs (Intel Xeon).", "LAK Fermi sheets at 295 K, with their orbits in a magnetic field, in our DFT code (12 atoms): 179 s on 16 vCPUs (Intel Xeon).", "HSE06 Fermi sheets at 295 K, with their orbits in a magnetic field, in our DFT code, in which at least one calculation stopped for want of memory: 1,308 s on 16 vCPUs (Intel Xeon).", "HSE06 Fermi sheets at 295 K, with their orbits in a magnetic field, in our DFT code (12 atoms): 278 s on 16 vCPUs (Intel Xeon).", "r²SCAN with spin–orbit coupling Fermi sheets at 295 K, with their orbits in a magnetic field, in our DFT code, in which at least one calculation stopped for want of memory: 891 s on 16 vCPUs (Intel Xeon).", "r²SCAN with spin–orbit coupling Fermi sheets at 295 K, with their orbits in a magnetic field, in our DFT code (12 atoms): 407 s on 16 vCPUs (Intel Xeon).", "r²SCAN Fermi sheets at 295 K, for the sum over their triangles, in our DFT code (12 atoms): 351 s on 16 vCPUs (AMD EPYC).", "PBEsol Fermi sheets at 295 K, for the sum over their triangles, in our DFT code (12 atoms): 44 s on 16 vCPUs (AMD EPYC).", "LAK Fermi sheets at 295 K, for the sum over their triangles, in our DFT code (12 atoms): 144 s on 16 vCPUs (Intel Xeon).", "HSE06 Fermi sheets at 295 K, for the sum over their triangles, in our DFT code (12 atoms): 194 s on 16 vCPUs (Intel Xeon).", "r²SCAN with spin–orbit coupling Fermi sheets at 295 K, for the sum over their triangles, in our DFT code, 2 runs (12 atoms): 208 to 2,582 s each on 16 vCPUs (AMD EPYC, Intel Xeon)."]}